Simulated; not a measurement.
{"formula": "KAg3Cl4", "space_group": "I-42m", "property": "spin–orbit splittings at the band edges", "method": {"name": "r²SCAN with spin–orbit coupling", "program": "dft", "known_error": "In our tests on 11 semiconductors with no atom heavier than tellurium, r²SCAN's split-off energies were typically 5% under the measured ones (in Carrier and Wei, arXiv:cond-mat/0403409), while its gaps are usually too narrow, and its spin splittings have had only one test against measurement (Sakano et al., arXiv:1205.3005)."}, "notes": ["The bands, and so the gap, were made self-consistent with spin–orbit coupling, with no atom moved.", "Coordinates of k are in the reciprocal axes of the conventional cell.", "The remaining notes are on the crystal's structure and ground state.", "r²SCAN+rVV10 puts Cu's and Ag's filled d levels too high, so such a compound's gap is typically 1 to 2 eV too narrow, and can close."], "structure": {"cell": {"a": 7.159, "c": 7.39}, "sites": [["K", "2a", 0, 0, 0], ["Ag", "2b", 0, 0, 0.5], ["Ag", "4d", 0, 0.5, 0.25], ["Cl", "8i", 0.22, 0.22, 0.3252]], "relaxed_in": "r²SCAN+rVV10", "starting_structure": "a calculated one from the Alexandria database"}, "values": {"r²SCAN_gap_without_the_coupling_eV": 1.35, "r²SCAN_gap_with_the_coupling_eV": 1.34, "valence_top_at": "zone-boundary point k = (0, 0, 1)", "conduction_bottom_at": "Γ", "valence_spin_splitting_meV": 0, "valence_spin_splitting_coefficient_α_eV_Å": "under 0.05", "conduction_spin_splitting_meV": 0, "conduction_spin_splitting_coefficient_α_eV_Å": "under 0.05"}, "ground_state": {"method": "r²SCAN+rVV10", "program": "dft", "energy_above_hull_meV_per_atom": 43, "magnetic_order": "none"}, "notes_on_the_results": {"notes": ["Without the coupling, neither edge is a threefold level that lies clear of the other bands, so no split-off energy is given.", "Spins at the valence edge: the band's two branches lie within 1 meV of each other. Near the zone-boundary point k = (0, 0, 1) they have no splitting that is linear in k, or one with a coefficient under 0.05 eV Å. The fit gives about 0.039, which is too small to be resolved here.", "Spins at the conduction edge: the band's two branches lie within 1 meV of each other. Near Γ they have no splitting that is linear in k, or one with a coefficient under 0.05 eV Å. The fit gives about 0.032, which is too small to be resolved here."]}, "run_times": {"this_property": ["r²SCAN single point, 2 runs (8 atoms): 6 s (75 k-points) and 13 s (192 k-points) on 4 vCPUs (Intel Xeon).", "r²SCAN single point with band energies, 2 runs (8 atoms, 75 k-points): 16 s (bands at 36 k-points) and 18 s (bands at 6 k-points) on 4 vCPUs (Intel Xeon).", "r²SCAN+SOC single point with band energies (8 atoms, 75 k-points, with a search for the band edges over many further k-points): 23 s on 16 vCPUs (Intel Xeon).", "Together these used 9.7 vCPU-minutes."]}}